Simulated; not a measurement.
{"formula": "Pr2O3", "space_group": "P-3m1", "property": "band gap under pressure", "method": {"name": "r²SCAN, from cells of slightly less and more volume with the shape and atoms relaxed, at 0 K", "program": "our DFT code", "known_error": "In our tests of r²SCAN on nine mostly stiff crystals without moments, the gap's dE/d ln V was on average 1.0 eV from the measured one and its dE/dP 7 meV per GPa, though a soft crystal's error per GPa can be many times that; none of those tests used our PAW files with 4f in the core."}, "notes": ["With 4f held in the core, the band edges are those of the other electrons, and the real crystal may have a 4f level between them.", "The remaining notes are on the crystal's structure and ground state.", "Pr is calculated as trivalent, with its 4f electrons held in the core, so their moment and levels are left out. Its PAW file is pslibrary's, regenerated with an added f projector that was set by agreement with VASP.", "Pr's filled 4f level can really lie above the anions' bands, and narrow the gap greatly.", "The gap in r²SCAN is usually too narrow, unless a real 4f level lies inside it."], "caution": "Some of these results are doubtful; see the notes after them.", "values": {"gap_slope_with_pressure_meV_per_GPa": 12.9, "gap_slope_with_log_volume_eV": -1.61, "least_direct_gap_slope_with_log_volume_eV": -0.03, "hydrostatic_bulk_modulus_GPa": 125}, "structure": {"cell": {"a": 3.895, "c": 6.086}, "sites": [["Pr", "2d", "1/3", "2/3", 0.2476], ["O", "1a", 0, 0, 0], ["O", "2d", "1/3", "2/3", 0.6453]], "relaxed_in": "r²SCAN", "starting_structure": "a calculated one from the Materials Project"}, "ground_state": {"method": "r²SCAN", "program": "our DFT code", "energy_above_hull_meV_per_atom": 0, "band_gap_eV": 4.17, "magnetic_order_without_4f_moments": "none"}, "notes_on_the_results": {"notes": ["With 2% less and more volume (steps of 0.02 in ln V), and the shape and atoms relaxed, the pressure changes by +2.60 and −2.40 GPa, which is a bulk modulus of 125 GPa. Each 1% of volume changes a by 0.20% and c by 0.59%.", "The r²SCAN gap changes by +31 meV when squeezed and by −34 meV when stretched, so dE/d ln V is −1.61 eV and dE/dP is 12.9 meV per GPa.", "The least direct gap changes by 0 meV when squeezed and by −2 meV when stretched, so its dE/d ln V is −0.03 eV and its dE/dP is 0.3 meV per GPa. The two sides differ, so that slope is rough.", "A slope of under 1 eV in the volume is within the method's error, so even its sign is unsure."]}, "run_times": {"this_property": ["Our DFT code, r²SCAN relaxation in a fixed cell, 5 runs (5 atoms, 576 k-points): from 9 s (1 step) to 12 s (4 steps) on 4 vCPUs (AMD EPYC), summing to 51 s.", "Our DFT code, r²SCAN single point with band energies, 3 runs (5 atoms, 144 k-points, bands at 39 k-points): 6 s each on 4 vCPUs (AMD EPYC), summing to 18 s.", "Together these used 4.6 vCPU-minutes."]}}